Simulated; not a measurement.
{"formula": "Ca3Fe3N5", "space_group": "P-1", "property": "altermagnetism and spin splitting", "method": {"name": "r²SCAN", "program": "dft", "known_error": "Its classing of a given order agreed with a second analysis for all 137 antiferromagnets in our tests, so it is as sure as the calculated order and structure."}, "notes": ["The remaining notes are on the crystal's structure and ground state.", "r²SCAN can choose the wrong magnetic order, or give one to a crystal that really has none."], "caution": "The crystal's structure or ground state is in some doubt; see the notes after the results.", "structure": {"cell": {"a": 5.647, "b": 6.917, "c": 8.356, "alpha": 107.87, "beta": 106.69, "gamma": 94.9}, "sites": [["Ca", "2i", 0.1556, 0.1637, 0.1985], ["Ca", "2i", 0.1719, 0.372, 0.8873], ["Ca", "2i", 0.3051, 0.9173, 0.6029], ["Fe", "2i", 0.1972, 0.4478, 0.5696], ["Fe", "2i", 0.3874, 0.6289, 0.291], ["Fe", "2i", 0.4073, 0.825, 0.975], ["N", "2i", 0.1099, 0.5681, 0.3793], ["N", "2i", 0.245, 0.7331, 0.1099], ["N", "2i", 0.2525, 0.027, 0.8899], ["N", "2i", 0.327, 0.1994, 0.5066], ["N", "2i", 0.4747, 0.6038, 0.7936]], "relaxed_in": "r²SCAN", "starting_structure": "a calculated one from the Materials Project"}, "values": {"is_altermagnet": false, "largest_spin_moment_within_a_sphere_μB": 3.0}, "ground_state": {"method": "r²SCAN", "program": "dft", "energy_above_hull_meV_per_atom": 0, "magnetic_order": "antiferromagnetic"}, "notes_on_the_results": {"notes": ["In the calculated order, spins are opposed in all of the Fe3–Fe3 pairs at 2.41 Å and in all of the Fe1–Fe1 pairs at 2.48 Å. An element's sites are numbered as they come in the structure. The real crystal's pattern can be another.", "It isn't an altermagnet, since a translation takes one spin's atoms to the other's, which makes the two spins' bands the same at every k-point. None of the orders that were searched is one.", "The remaining notes are on the crystal's structure and ground state.", "Without a U, the gap in r²SCAN of a compound with moments on an open d shell can be several times too narrow."]}}